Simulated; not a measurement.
{"formula": "HfTa3B4", "space_group": "Pmm2", "property": "electric field gradients and quadrupole couplings", "method": {"name": "r²SCAN", "program": "dft", "known_error": "In our tests on 74 crystals, 83 quadrupole couplings of various elements lay typically 10% from the measured ones, and within 25% four times in five, though small ones can be far off."}, "notes": ["The gradients are for atoms at rest. Vzz is the tensor's principal value of largest size. A coupling is the size of eQVzz/h, for the isotope's tabulated quadrupole moment Q (Stone, IAEA, INDC(NDS)-0833, 2021). A site's number counts its element's sites in the structure's order.", "Spin–orbit coupling is left out, which can move the gradients at and beside Hf and Ta. In our tests it moved some heavy elements' by next to nothing, and Bi's in Bi₂Se₃ by over half."], "caution": "Some of these results are doubtful; see the notes after them.", "structure": {"cell": {"a": 3.165, "b": 3.311, "c": 8.851}, "sites": [["Hf", "1a", 0, 0, 0], ["Ta", "1b", 0, 0.5, 0.4992], ["Ta", "1c", 0.5, 0, 0.7049], ["Ta", "1d", 0.5, 0.5, 0.2141], ["B", "1a", 0, 0, 0.2977], ["B", "1b", 0, 0.5, 0.7894], ["B", "1c", 0.5, 0, 0.4148], ["B", "1d", 0.5, 0.5, 0.9018]], "relaxed_in": "r²SCAN", "starting_structure": "a guess, made by putting other elements into another crystal's structure, and relaxing or resizing it with learned potentials"}, "values": {"sites": {"Hf": {"Vzz_1e21_V_per_m2": -5.72, "asymmetry": 0.21, "isotope": "177Hf", "quadrupole_coupling_size_MHz": 466, "highest_NQR_line_MHz": 99.4}, "Ta1": {"Vzz_1e21_V_per_m2": 8.8, "asymmetry": 0.3, "isotope": "181Ta", "quadrupole_coupling_size_MHz": 674, "highest_NQR_line_MHz": 143}, "Ta2": {"Vzz_1e21_V_per_m2": 9.07, "asymmetry": 0.15, "isotope": "181Ta", "quadrupole_coupling_size_MHz": 696, "highest_NQR_line_MHz": 149}, "Ta3": {"Vzz_1e21_V_per_m2": -9.68, "asymmetry": 0.03, "isotope": "181Ta", "quadrupole_coupling_size_MHz": 742, "highest_NQR_line_MHz": 159}, "B1": {"Vzz_1e21_V_per_m2": -0.33, "asymmetry": 0.89, "Vzz_axis": "along b", "isotope": "11B", "quadrupole_coupling_size_MHz": 0.32, "highest_NQR_line_MHz": 0.18}, "B2": {"Vzz_1e21_V_per_m2": -0.28, "asymmetry": 0.83, "Vzz_axis": "along b", "isotope": "11B", "quadrupole_coupling_size_MHz": 0.271, "highest_NQR_line_MHz": 0.15}, "B3": {"Vzz_1e21_V_per_m2": -0.32, "asymmetry": 0.78, "Vzz_axis": "along b", "isotope": "11B", "quadrupole_coupling_size_MHz": 0.313, "highest_NQR_line_MHz": 0.171}, "B4": {"Vzz_1e21_V_per_m2": -0.49, "asymmetry": 0.03, "Vzz_axis": "along b", "isotope": "11B", "quadrupole_coupling_size_MHz": 0.484, "highest_NQR_line_MHz": 0.242}}}, "ground_state": {"method": "r²SCAN", "program": "dft", "energy_above_hull_meV_per_atom": 1, "magnetic_order": "none"}, "notes_on_the_results": {"notes": ["By Löwdin's projections, B1's p orbital along the axis of Vzz holds 0.94 electrons, and the two across it 0.87 each on average; B3's p orbital along the axis of Vzz holds 0.94 electrons, and the two across it 0.87 each on average; B4's p orbital along the axis of Vzz holds 0.95 electrons, and the two across it 0.86 each on average. These counts move charge from anions to cations, so they compare only between sites with like neighbours, and to about 0.03 electron. In our tests an imbalance of under 0.2 electron followed the gradient poorly.", "At Hf, Ta1, Ta2 and Ta3, a coarser mesh of k-points may change the gradient by up to a quarter, or by 0.04 × 10²¹ V/m² where it is small.", "Where the asymmetry is near 1, Vzz's sign and axis say little."]}, "run_times": {"this_property": ["r²SCAN single point with electric field gradients, 2 runs (8 atoms): 15 s (1,960 k-points) and 34 s (4,256 k-points) on 16 vCPUs (AMD EPYC).", "r²SCAN single point (8 atoms, 880 k-points): 26 s on 4 vCPUs (AMD EPYC).", "Together these used 15 vCPU-minutes."]}}